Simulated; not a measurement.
{"formula": "Tl2Cu2NpS4", "space_group": "C2/m", "property": "effective masses", "method": {"name": "r²SCAN without spin–orbit coupling or phonons, as the bare bands' conductivity masses, averaged over each edge's carriers at 300 K", "program": "The DFT code and BoltzTraP2 26.3.1", "known_error": "We have no test on magnets or on bands as narrow as its electrons', whose masses depend strongly on the functional, and whose real carriers often hop as small polarons."}, "notes": ["A carrier's mass is the harmonic mean over directions.", "The distance to the next band is the least at one k-point, among the states within 0.1 eV of the edge.", "A density-of-states mass is that of one band with both spins which would hold as many carriers.", "The moments are held in their order, which a real crystal may have lost at 300 K. Another order, even of nearly the same energy, can halve or double a heavy mass.", "In reality an actinide's 5f bands are much changed by spin–orbit coupling and by correlation, which are left out, so the figures for any edge that is made of them are only a rough guide.", "Coordinates of k are in the reciprocal axes of the conventional cell.", "The remaining notes are on the crystal's structure and ground state.", "A partly filled 5f shell has several states in r²SCAN, and a calculation can end in one that is up to 0.1 eV per atom above the lowest, with another gap and another ranking of the magnetic orders.", "The ground state's moments on neptunium are the spins alone, without the orbital moments that spin–orbit coupling brings. The real moments on neptunium, and their order, may be quite different, or they may vanish.", "r²SCAN puts the filled 5f levels of neptunium too high and the empty ones too low, so the real gap may be much wider than r²SCAN's.", "r²SCAN can choose the wrong magnetic order, or give one to a crystal that really has none."], "caution": "Some of these results are doubtful; see the notes after them.", "values": {"electron_mass_mₑ": 3.5, "electron_masses_by_direction_mₑ": {"along b": 2.4, "at 28° from [101]": 3.1, "at 7° from [10−1]": 8.1}, "electron_density_of_states_mass_mₑ": 3.3, "effective_density_of_conduction_states_at_300_K_per_cm3": 1.5e+20, "conduction_bottom_at": "near k = (0, 0.4, 0.5)", "distance_to_the_next_conduction_band_of_its_spin_eV": 0.01, "distance_to_the_conduction_bottom_of_the_other_spin_eV": 0.78, "hole_mass_mₑ": 1.2, "hole_masses_by_direction_mₑ": {"along b": 0.51, "along a": 2.1, "normal to the ab plane": 25}, "hole_density_of_states_mass_mₑ": 1.4, "effective_density_of_valence_states_at_300_K_per_cm3": 4.1e+19, "valence_top_at": "Γ", "distance_to_the_next_valence_band_of_its_spin_eV": 0.25, "distance_to_the_valence_top_of_the_other_spin_eV": 0.17}, "structure": {"cell": {"a": 14.276, "b": 3.944, "c": 7.688, "beta": 109.43}, "sites": [["Tl", "4i", 0.1401, 0, 0.5725], ["Cu", "4i", 0.3176, 0, 0.0128], ["Np", "2a", 0, 0, 0], ["S", "4i", 0.1988, 0, 0.1675], ["S", "4i", 0.476, 0, 0.2264]], "relaxed_in": "r²SCAN", "starting_structure": "a calculated one from the Alexandria database"}, "ground_state": {"method": "r²SCAN", "program": "dft", "energy_above_hull_meV_per_atom": 0, "magnetic_order": "ferromagnetic", "kind_of_order_is_decided_in_this_method": false}, "notes_on_the_results": {"notes": ["The gap of these bands, 0.52 eV, is well under HSE06's, 1.40, so their edges may be other states than the real ones, or have other shapes.", "The remaining notes are on the crystal's structure and ground state.", "The magnetic order is undecided, since the lowest states are too close to rank with confidence.", "The gap depends on the order: in r²SCAN and on the same k-points, another state, with opposed spins and no net moment, has a gap that is 0.05 eV wider."]}, "run_times": {"this_property": ["r²SCAN single point with band energies, 6 runs (9 atoms, 240 k-points, spin-polarised): from 60 s (bands at 1 k-point) to 2.5 min (bands at 293 k-points) on 16 vCPUs (Intel Xeon), summing to 9.1 min.", "BoltzTraP2, band interpolation and Boltzmann transport (9 atoms, 7 bands, 594 irreducible k-points): 6 s on 4 vCPUs (AMD EPYC).", "Together these used 2.4 vCPU-hours."]}}